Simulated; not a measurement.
{"formula": "CaRh3O4", "space_group": "Pm-3n", "property": "electric field gradients and quadrupole couplings", "method": {"name": "r²SCAN", "program": "dft", "known_error": "In our tests on 74 crystals, none a known magnet or with a U, 83 quadrupole couplings lay typically 10% from the measured ones, but small ones can be far off, and in four salts with nearly degenerate d orbitals Fe's Mössbauer splittings were mostly 1.6 to 3 times too large."}, "notes": ["The gradients are for atoms at rest. Vzz is the tensor's principal value of largest size. A coupling is the size of eQVzz/h, for the isotope's tabulated quadrupole moment Q (Stone, IAEA, INDC(NDS)-0833, 2021).", "The gradients are those of the magnetic state, whose order, uneven filling of the orbitals or slight distortion can give a site a gradient or an asymmetry that the structure's symmetry forbids. Where it makes a site's atoms differ, the largest is given. An NQR line leaves out the hyperfine field of that order, which would split it.", "The remaining notes are on the crystal's structure and ground state.", "Without a U, r²SCAN can turn an insulating oxide or halide with moments into a metal.", "r²SCAN can give a metal moments that are too large, or that the real one lacks, and can choose the wrong order."], "caution": "Some of these results are doubtful; see the notes after them.", "values": {"sites": {"Ca": {"Vzz_1e21_V_per_m2": 0.0}, "Rh": {"Vzz_1e21_V_per_m2": null}, "O": {"Vzz_1e21_V_per_m2": -8.88, "asymmetry": 0.0, "Vzz_axis": "along ⟨111⟩", "isotope": "17O", "quadrupole_coupling_size_MHz": 5.5, "highest_NQR_line_MHz": 1.65}}}, "structure": {"cell": {"a": 5.685}, "sites": [["Ca", "2a", 0, 0, 0], ["Rh", "6c", 0.25, 0, 0.5], ["O", "8e", 0.25, 0.25, 0.25]], "relaxed_in": "r²SCAN", "starting_structure": "a calculated one from the Alexandria database"}, "ground_state": {"method": "r²SCAN", "program": "dft", "energy_above_hull_meV_per_atom": 39, "magnetic_order": "ferromagnetic", "kind_of_order_is_decided_in_this_method": false}, "notes_on_the_results": {"notes": ["In 10²¹ V/m², Vzz comes out as +0.72 (asymmetry 0.00) at Rh. That isn't given as a value, since it changes much with the k-points.", "Among the atoms of O, Vzz lies along 4 different directions.", "By Löwdin's projections, O's p orbital along the axis of Vzz holds 1.78 electrons, and the two across it 1.58 each on average. These counts move charge from anions to cations, so they compare only between sites with like neighbours, and to about 0.03 electron. In our tests such counts followed large changes of a gradient, but not always those of about 10%.", "The remaining notes are on the crystal's structure and ground state.", "The magnetic order is undecided, since a rougher run with opposed spins, which are slight within the atomic spheres, ended near or below parallel spins and wasn't followed up."]}, "run_times": {"this_property": ["r²SCAN single point with electric field gradients (16 atoms, 11×11×11 k-mesh, spin-polarised): 26 s on 16 vCPUs (AMD EPYC).", "r²SCAN single point with electric field gradients (16 atoms, 500 k-points, spin-polarised): 37 s on 4 vCPUs (AMD EPYC).", "r²SCAN single point (16 atoms, 500 k-points, spin-polarised): 40 s on 4 vCPUs (AMD EPYC).", "Together these used 12 vCPU-minutes."]}}